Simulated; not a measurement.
{"formula": "Fe3ZnC", "space_group": "R-3m", "property": "orbital make-up of the electronic states", "method": {"name": "r²SCAN, with Löwdin's projections of the states", "program": "our DFT code", "known_error": "In our tests on 61 crystals, our DFT code and VASP agreed within 0.05 eV on a centre and 1 point on a share nine times in ten, but another choice of orbitals often changes a share by 10 to 60% of itself, and typically moves a centre by 0.1 eV, or by 0.3 for an early metal's d and 0.7 for a metal's p."}, "notes": ["Our DFT code projects the states on free atoms' orbitals, made orthogonal by Löwdin's method, and our own script averages over energy, so counts and shares are approximate.", "A shell's centre is the mean energy of the middle 80% of its filled states, over all its element's atoms, and its marks are the means around their 10% and 90% points. Its count includes its share of the bonds, so a formally empty shell has one too.", "In our tests against measurement (in arXiv:1505.05245 and arXiv:2007.11150), r²SCAN put the d states of Zn and Cd 1.6 to 3.2 eV too high.", "Energies are from the Fermi level, and states are counted down to −12 eV, or −17 for Zn 3d and C 2p. A shell may have gaps between its marks, so its centre is a mean and needn't be a level. Weight in a distant band can pull a mark far out, and the centre too.", "Densities of states are of both spins, and are converged to about 5%, except beside narrow peaks and in dips. Those at the Fermi level are averaged over about 0.1 eV, so beside a steep edge they take in its tail.", "The rest of the states lies in shells that aren't named, such as most elements' outer s, or in no orbital, as between the atoms. Most metals' empty p shells aren't projected on, so their neighbours' counts and shares take in part of that weight.", "The remaining notes are on the crystal's structure and ground state.", "r²SCAN puts the magnetic metals Cr, Fe and Co too low in energy beside many of their compounds, so one that has been made can seem unstable, most of all where that element is among its competing phases.", "r²SCAN can give a metal moments that are too large, or that the real one lacks, and can choose the wrong order."], "values": {"filled_shells": {"Fe 3d": {"electrons_per_atom": 6.7, "centre_eV": -2.91, "lower_mark_eV": -5.5, "upper_mark_eV": -0.8}, "Zn 3d": {"electrons_per_atom": 10.0, "centre_eV": -7.28, "lower_mark_eV": -7.5, "upper_mark_eV": -6.8}, "C 2p": {"electrons_per_atom": 3.7, "centre_eV": -5.28, "lower_mark_eV": -7.5, "upper_mark_eV": -2.1}}, "states_at_the_fermi_level_per_eV_per_atom": 0.34, "mean_states_per_eV_per_atom_in_ranges_from_the_fermi_level": {"−1.5 to 0 eV": 0.76, "−0.3 to 0 eV": 0.36, "0 to 0.3 eV": 0.44, "0 to 1.5 eV": 0.63}, "shares_at_the_fermi_level_percent": {"Fe 3d": 85, "C 2p": 3, "the rest": 11}, "states_at_the_fermi_level_per_eV_per_atom_of_its_element": {"Fe 3d": 0.48, "Zn 3d": 0.008, "C 2p": 0.054}}, "structure": {"cell": {"a": 5.298, "c": 6.99}, "sites": [["Fe", "9d", 0.5, 0, 0.5], ["Zn", "3b", 0, 0, 0.5], ["C", "3a", 0, 0, 0]], "relaxed_in": "r²SCAN", "starting_structure": "a calculated one from the Materials Project"}, "ground_state": {"method": "r²SCAN", "program": "our DFT code", "energy_above_hull_meV_per_atom": 97, "magnetic_order": "antiferromagnetic"}, "notes_on_the_results": {"notes": ["Within 1.5 eV of the Fermi level the density of states, per eV and atom and averaged over about 0.1 eV, is highest (1.23) at −1.05 eV. It stays above half of that from −1.58 to −0.53 eV. Within 1.5 eV of the Fermi level it is lowest (0.33) at −0.05 eV.", "The remaining notes are on the crystal's structure and ground state.", "The crystal's relaxation began in space group Pm-3m with 5 atoms in the primitive cell, and didn't keep that symmetry."]}, "run_times": {"this_property": ["Our DFT code, r²SCAN single point with density of states (10 atoms, 8×8×8 k-mesh, 15×15×15 k-mesh for the density of states, spin-polarised): 50 s on 16 vCPUs (AMD EPYC)."]}}